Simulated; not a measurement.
{"formula": "BaSc2Te4", "space_group": "Pnma", "property": "band gap", "method": {"name": "HSE06, without phonons or spin–orbit coupling, but for the values that name the coupling", "program": "dft", "known_error": "In our tests on 150 semiconductors to which it gave 1 to 4 eV, HSE06 missed the measured gap by 0.3 eV on average, and was up to about 1 eV too narrow in ionic ones."}, "notes": ["The change that spin–orbit coupling makes to the gap is from HSE06 made self-consistent with it.", "HSE06's band edges weren't searched for again with the coupling, so its gap with that may really be narrower.", "In our tests on 16 gaps under 4 eV, HSE06 with the coupling was 0.2 eV narrower than measured on average, and it can be 1 eV narrower in an ionic crystal."], "caution": "The crystal's structure or ground state is in some doubt; see the notes after the results.", "structure": {"cell": {"a": 13.349, "b": 4.284, "c": 15.595}, "sites": [["Ba", "4c", 0.2374, 0.25, 0.1718], ["Sc", "4c", 0.0561, 0.25, 0.3904], ["Sc", "4c", 0.0804, 0.25, 0.9035], ["Te", "4c", 0.0882, 0.25, 0.5738], ["Te", "4c", 0.297, 0.25, 0.8502], ["Te", "4c", 0.3781, 0.25, 0.5264], ["Te", "4c", 0.4716, 0.25, 0.2845]], "relaxed_in": "r²SCAN+rVV10", "starting_structure": "a calculated one from the Materials Project"}, "values": {"band_gap_eV": 1.04, "gap_type": "direct", "valence_top_at": "Γ", "conduction_bottom_at": "Γ", "least_direct_gap_eV": 1.04, "band_gap_with_spin_orbit_eV": 0.78, "least_direct_gap_with_spin_orbit_eV": 0.78}, "ground_state": {"method": "r²SCAN+rVV10", "program": "dft", "energy_above_hull_meV_per_atom": 0, "band_gap_eV": 0.66, "band_gap_with_spin_orbit_eV": 0.44, "magnetic_order": "none"}, "notes_on_the_results": {"notes": ["The remaining notes are on the crystal's structure and ground state.", "The ground state's band edges weren't searched for again with spin–orbit coupling, so its gap with that may be too wide."]}, "run_times": {"this_property": ["HSE06 single point with band energies (28 atoms, 10 k-points, bands at 5 k-points): 51 s on 32 vCPUs (AMD EPYC).", "HSE06 single point (28 atoms, 6 k-points): 20 s on 32 vCPUs (AMD EPYC).", "HSE06+SOC single point (28 atoms, 6 k-points): 2.2 min on 32 vCPUs (AMD EPYC).", "Together these used 1.8 vCPU-hours."]}}